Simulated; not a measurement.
{"formula": "FeTa2O6", "space_group": "P4_2/mnm", "property": "magnetic ordering temperature, exchange couplings and magnons", "method": {"name": "r²SCAN+U (U = 2.5 eV on Fe) fit to collinear orders' energies, with a classical Monte Carlo", "program": "The DFT code and UppASD 6.0.2", "known_error": "On oxides and fluorides with a U it was mostly too low, and came within a quarter of the measured ordering temperature for 7 of 9 in our first test but only 1 of 11 in a second, where it gave 0.1 to 2 times the measured one, and it was far too high for a ferromagnetic iodide."}, "notes": ["These values belong to the calculated collinear order, which may well not be the real one, and another order would have others.", "The couplings are from the energies of collinear orders, with the relaxed crystal held. 13 runs were made, in cells of up to 36 atoms. The k-meshes have 24 to 75 points.", "The model leaves out anisotropy, which can hold a collinear order against a small gain.", "The Curie–Weiss temperature is much rougher than an ordering temperature, and can have the wrong sign where couplings compete.", "A coupling's neighbours are the number of such pairs that an atom of its first site has, on average.", "With the same couplings, quantum spins S would have mean-field and Curie–Weiss temperatures (S + 1)/S times as large as these classical ones.", "With a U the couplings and magnons may still be too strong. Classical spins order too low, which can hide that in the temperature.", "The values leave out spin–orbit coupling.", "The remaining notes are on the crystal's structure and ground state.", "In our tests on oxides, the gap in r²SCAN with a U missed measured ones by 0.5 eV on average, and was about as often too wide as too narrow.", "r²SCAN+U can choose the wrong magnetic order, or give one to a crystal that really has none."], "caution": "Some of these results are doubtful; see the notes after them.", "values": {"neel_temperature_K": null, "mean_field_temperature_K": null, "curie_weiss_temperature_K": -5.8, "model_keeps_the_order": false, "magnon_bandwidth_meV": null, "mean_spins_with_what_they_induce_μB": {"Fe": 4.0}, "chief_couplings": [{"pair": "Fe–Fe", "distance_Å": 4.77, "neighbours": 4, "spins": "half opposed", "J_meV": 0.07}, {"pair": "Fe–Fe", "distance_Å": 5.71, "neighbours": 8, "spins": "half opposed", "J_meV": 0.2}, {"pair": "Fe–Fe", "distance_Å": 6.75, "neighbours": 2, "spins": "opposed", "J_meV": -1.7}, {"pair": "Fe–Fe", "distance_Å": 9.2, "neighbours": 2, "spins": "parallel", "J_meV": -0.01}]}, "measured": ["The measured magnetic order is antiferromagnetic, at 2 K, by neutron Laue diffraction, on a single crystal (Chung et al., Journal of Physics: Condensed Matter, 2004).", "The measured Néel temperature is 7.95 K, from heat capacity and magnetisation, on a single crystal (Chung et al., Journal of Physics: Condensed Matter, 2004).", "The measured Weiss temperature is about −8.3 K, from the magnetic susceptibility, on a single crystal (Chung et al., Journal of Physics: Condensed Matter, 2004).", "The measured Weiss temperature is −8.1 ± 1 K, along c, from the magnetic susceptibility, on a single crystal (Chung et al., Journal of Physics: Condensed Matter, 2004).", "The measured Weiss temperature is −9.3 ± 1 K, in the basal plane, with the field along [110], from the magnetic susceptibility, on a single crystal (Chung et al., Journal of Physics: Condensed Matter, 2004).", "A real order can be non-collinear, or repeat over a longer distance than any of the few arrangements that are calculated.", "A measured Weiss temperature is the intercept of a fit, and depends on the range that is fitted and on the crystal field as well as on the exchange.", "Measured: Curie-Weiss temperature -8.3 K (roughly, from the magnetic susceptibility, on a single crystal)."], "structure": {"cell": {"a": 4.77, "c": 9.203}, "sites": [["Fe", "2a", 0, 0, 0], ["Ta", "4e", 0, 0, 0.3307], ["O", "4f", 0.3116, 0.3116, 0], ["O", "8j", 0.2932, 0.2932, 0.32]], "relaxed_in": "r²SCAN+U (U = 2.5 eV on Fe)", "starting_structure": "a measured one from the Crystallography Open Database"}, "ground_state": {"method": "r²SCAN+U", "program": "dft", "energy_above_hull_meV_per_atom": 0, "magnetic_order": "antiferromagnetic"}, "notes_on_the_results": {"notes": ["They are fitted to E = −Σ J e·e over pairs of unit vectors, so a positive J favours parallel spins. There are 4 couplings, out to 9.2 Å, which take in those of longer bonds. The fit has no separate term for 2 bonds within that reach. The fit misses the energies by 0.00 meV per spin, where those energies span 4.1 meV per spin.", "All of one atom's couplings add up to: Fe +3.39 meV. In such a sum each counts as positive where it favours this order. In the model, parallel spins lie 2.4 meV per spin above this order, with the structure held.", "Cooled in UppASD, the model ends in a spiral or canted state, 0.05 meV per spin below this order. That gain is 2.7% of the cooled state's energy. In that state the Fe–Fe pairs at 5.71 Å that are opposed in this order have a mean cosine of +0.12, and the Fe–Fe pairs at 5.71 Å that are parallel in this order have a mean cosine of +0.12.", "In a classical Monte Carlo (UppASD) the cooled state orders at 1.7 K, against 13 K in mean field. Since that state isn't the collinear order that was calculated, neither of its temperatures is given as a value. Its layers or chains are hardly coupled, or their couplings cancel, and a lone layer or chain of such spins never quite orders. So the Monte Carlo's figure is only an estimate: the temperature at which the order spreads across the finite sample that was simulated, or across one of its layers. Whether and where the real crystal orders would depend on its anisotropy and on quantum fluctuations, which are left out."]}, "run_times": {"this_property": ["r²SCAN+U single point, 10 runs (spin-polarised): from 19 s (18 atoms, 75 k-points) to 94 s (36 atoms, 32 k-points) on 4 vCPUs, summing to 11 min.", "r²SCAN+U single point, 3 runs (36 atoms, spin-polarised): from 16 s (24 k-points) to 29 s (32 k-points) on 16 vCPUs (AMD EPYC), summing to 62 s.", "UppASD, classical Heisenberg Monte Carlo temperature scan with the model's ground state (4 spins and 32 couplings per cell, supercells of some thousands of spins): 52 s on 16 vCPUs (AMD EPYC).", "Together these used 75 vCPU-minutes."]}}